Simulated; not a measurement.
{"formula": "Y3BiRu4O14", "space_group": "R-3m", "property": "refractive index and optical absorption", "method": {"name": "r²SCAN by independent particles, moved to HSE06's gap, without excitons, local fields, phonons or spin–orbit coupling", "program": "dft", "known_error": "We have no test on magnets, and in our tests on 54 other crystals with direct gaps over 1.2 eV, it missed the refractive index measured below the gap by 3% on average."}, "notes": ["Spin–orbit coupling, which is left out, may change the gap and this spectrum.", "The onsets share the error of HSE06's gap. In our one test on a magnet of a 4d or 5d metal HSE06's gap was about 2 eV wider than the measured one, and in 44 magnetic insulators of 3d metals it missed by 0.7 eV on average.", "The remaining notes are on the crystal's structure and ground state.", "The magnetic orders were compared without spin–orbit coupling, which is strong on Ru, and can change which is lowest.", "r²SCAN can choose the wrong magnetic order, or give one to a crystal that really has none."], "caution": "Some of these results are doubtful; see the notes after them.", "values": {"refractive_index_at_long_wavelengths": 2.88, "electronic_permittivity": 8.29, "refractive_index_at_589_nm": 2.63, "refractive_index_at_589_nm_by_polarisation": {"across c": 2.7, "along c": 2.66}, "birefringence_at_long_wavelengths": 0.309, "birefringence_at_589_nm": 0.078, "abbe_number": null, "onset_of_direct_absorption_at_1_per_μm_eV": 1.66, "onset_above_band_gap_eV": 0.16, "onset_of_direct_absorption_at_10_per_μm_eV": 1.73, "direct_absorption_at_589_nm_per_μm": 31, "efficiency_of_an_ideal_solar_cell_0.5_μm_thick_by_direct_absorption_percent": 26.1}, "structure": {"cell": {"a": 7.222, "c": 17.611}, "sites": [["Y", "9d", 0.5, 0, 0.5], ["Bi", "3a", 0, 0, 0], ["Ru", "3b", 0, 0, 0.5], ["Ru", "9e", 0.5, 0, 0], ["O", "6c", 0, 0, 0.129], ["O", "18h", 0.1377, 0.8623, 0.6956], ["O", "18h", 0.1402, 0.8598, 0.4453]], "relaxed_in": "r²SCAN", "starting_structure": "a calculated one from the Materials Project"}, "ground_state": {"method": "r²SCAN", "program": "dft", "energy_above_hull_meV_per_atom": 4, "magnetic_order": "antiferromagnetic"}, "notes_on_the_results": {"notes": ["Every transition is moved up by 1.30 eV, which makes the least direct gap 1.66 eV, as in HSE06. The band gap in HSE06 is 1.50 eV, and without phonons nothing is absorbed between the two.", "The transition across r²SCAN's least direct gap is weak: its Kane energy 2|p|²/m is 0.02 eV, as a mean over polarisations (0.02 across c and 0.00 along c). No transition at that point up to 3.0 eV higher has a mean Kane energy of 1 eV. But absorption is strong just above that gap, so the transition across the least direct gap doesn't describe the edge.", "The polarisations' onsets lie close together: their spread, from where one reaches 1 per μm to where all do, is 0.04 eV.", "Up to 9 eV, the mean ε₂, smoothed, has peaks of 8.1 at 1.9 eV, 5.0 at 3.2 eV, 5.7 at 5.2 eV and 6.5 at 6.8 eV.", "Light of 589 nm lies above the direct gap, so the index there is the real part of a complex one, which we haven't tested and which can change fast with the wavelength. The mean index doesn't rise from 656 nm to 486, where it is 3.23 and 2.88, so it has no Abbe number.", "Sunlight (AM1.5G) offers 29.0 mA/cm² above the band gap of 1.50 eV, of which a film 500 nm thick on a mirror, with no reflection at its front, absorbs 23.7 by direct transitions. With only the radiative loss of a perfect absorber with that gap, a film's efficiency would be 26.1%. That is as uncertain as the absorption near the edge.", "The shift exceeds the gap that it corrects, so the strength of the absorption near the edge is uncertain. Where that absorption is strong, the index is uncertain too, even at long wavelengths. In a magnet one shift for all transitions is crude, and those within an ion's own shell, which colour many such crystals, are missing. Its magnetic order, with its orbitals, has less symmetry than the given structure, and so adds to any difference between polarisations. Domains, or warmth, would average that part out. With Bi, spin–orbit coupling could lower the edge by anything from almost nothing to about 1.2 eV, depending on which states form it. If p, d or f levels of Bi form a band edge, spin–orbit coupling mixes them, which can brighten a weak or forbidden transition, though not one that parity forbids.", "The order of its spins splits polarisations that the given structure makes alike, so the spread of the onsets is unsure, and the birefringence may owe something to that order.", "HSE06 can hold up moments and open a false gap in a compound of a 4d or 5d metal that is really a metal, as many ruthenates and molybdates are.", "The remaining notes are on the crystal's structure and ground state.", "One compound that might be among its lowest competing phases, Bi₁₅Ru₁₆O₅₅ (from the Materials Project, space group Cm, with 172 atoms in its primitive cell), went uncalculated, so the energy above the hull may be too low.", "In its magnetic order, a distortion shifts atoms by up to 0.06 Å, which is averaged out in the structure that is given.", "The ground state's band edges weren't searched for again with spin–orbit coupling, so its gap with that may be too wide.", "Without a U, the gap in r²SCAN of a compound with moments on an open d shell can be several times too narrow."]}, "run_times": {"this_property": ["HSE06 single point with band energies (44 atoms, 18 k-points, bands at 7 k-points, spin-polarised): 3.0 min on 32 vCPUs (AMD EPYC).", "r²SCAN single point with independent-particle optics, 2 runs (44 atoms, 216 k-points, spin-polarised): 12 min (1 k-point for the optics, 120 empty bands) and 3.1 h (190 empty bands) on 16 vCPUs (AMD EPYC).", "Together these used 55 vCPU-hours."]}}